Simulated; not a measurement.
{"formula": "RbCaTiBr6", "space_group": "C2/c", "property": "relaxed structure and formation energy", "method": {"name": "r²SCAN+U+rVV10 (U = 1.4 eV on Ti)", "program": "dft", "known_error": "On oxides and halides with a U in our tests, it missed measured formation enthalpies by 0.03 eV per atom and volumes by 2% on average. Its competing phases and elements may have used any of our builds. Put on one zero, their energies agreed within 0.13 meV per atom in nine of ten, but about one magnetic run in fifty ended in another state."}, "notes": ["A learned potential took the relaxation's first steps, and DFT finished it. No distortion of lower symmetry was looked for, except any that an order of spins or orbitals brings, so the crystal may be unstable against one.", "The hull is built from a list of measured and predicted phases of these elements, in the same method. Most of those were relaxed by a learned potential and then loosely by DFT, which in a few left the potential's cell as it was.", "The energies of the metals with a U, and of O₂, F₂ and Cl₂, each have a shift that is fitted to measured formation enthalpies.", "A label such as Br1 counts that element's sites, in the structure's order.", "The formation energy is relative to bcc Rb, fcc Ca, Ti's fitted energy and solid Br₂.", "Our list of phases has no other structure of this formula, so none was compared.", "In our tests on five chlorides and bromides, the gap in r²SCAN with a U was up to 1.5 eV too narrow.", "r²SCAN+U+rVV10 can choose the wrong magnetic order, or give one to a crystal that really has none.", "A U can give moments to a compound with one d electron that really has none, as it does the metal SrVO₃, and VO₂, whose ions really pair.", "With a U, an order of the d orbitals can distort a crystal far more than it really does."], "caution": "Some of these results are doubtful; see the notes after them.", "structure": {"cell": {"a": 7.171, "b": 12.302, "c": 14.467, "beta": 90.43}, "sites": [["Rb", "4a", 0, 0, 0], ["Ca", "4e", 0, 0.3324, 0.25], ["Ti", "4e", 0, 0.6681, 0.25], ["Br", "8f", 0.1311, 0.4859, 0.8566], ["Br", "8f", 0.165, 0.1928, 0.8571], ["Br", "8f", 0.2058, 0.1766, 0.3565]], "relaxed_in": "r²SCAN+U+rVV10 (U = 1.4 eV on Ti)", "before_relaxation": {"source": "a calculated one from the Alexandria database", "space_group": "P-31c", "cell": {"a": 7.232, "c": 15.108}, "sites": [["Rb", "2b", 0, 0, 0], ["Ca", "2c", "1/3", "2/3", 0.25], ["Ti", "2d", "2/3", "1/3", 0.25], ["Br", "12i", 0.0308, 0.3862, 0.6482]]}}, "values": {"formation_energy_eV_per_atom": -1.834, "energy_above_hull_meV_per_atom": 35, "band_gap_eV": 1.74, "gap_is_direct": true, "least_direct_gap_eV": 1.74, "density_g_per_cm3": 3.4, "volume_Å3_per_atom": 35.45, "magnetic_order": "ferromagnetic", "kind_of_order_is_decided_in_this_method": false, "net_moment_μB_per_formula_unit": 1.0, "dimensions_of_bonding": 3, "is_polar": false, "nearest_neighbours_Å": {"Ti–Br": 2.59, "Ca–Br": 2.86, "Rb–Br": 3.35}, "neighbours": {"Rb": "6 Br (4 at 3.35 and 2 at 3.37 Å) [RbBr₆ octahedron, angles 85 to 95°]", "Ca": "6 Br (2 at 2.86, 2 at 2.87 and 2 at 2.88 Å) [CaBr₆ octahedron, angles 78 to 96°]", "Ti": "6 Br (2 at 2.59, 2 at 2.61 and 2 at 2.62 Å) [TiBr₆ octahedron, angles 87 to 97°]", "Br1": "1 Ti at 2.61 Å, 1 Ca at 2.87 Å and 1 Rb at 3.35 Å", "Br2": "1 Ti at 2.59 Å, 1 Ca at 2.88 Å and 1 Rb at 3.37 Å", "Br3": "1 Ti at 2.62 Å, 1 Ca at 2.86 Å and 1 Rb at 3.35 Å"}, "lowest_mixture_of_other_formulas": [{"formula": "RbCaBr3", "space_group": "Cmcm", "share_of_atoms": 0.556, "formation_energy_eV_per_atom": -2.219, "structure_is_by_analogy": true}, {"formula": "TiBr3", "space_group": "P-1", "share_of_atoms": 0.444, "formation_energy_eV_per_atom": -1.432, "structure_is_from": "the Materials Project"}], "energy_above_that_mixture_meV_per_atom": 35}, "notes_on_the_results": {"notes": ["The crystal's relaxation began in space group P-31c with 18 atoms in the primitive cell, and didn't keep that symmetry.", "Through its 6 Br, Ca shares edges with 3 Ti. Through its 6 Br, Ti shares edges with 3 Ca. That count leaves out Rb.", "The magnetic order is undecided, since the lowest states are too close to rank with confidence. The spins lie 7.1 Å or more apart and hardly couple, so they would be paramagnetic at all but the lowest temperatures.", "Occupations of the d shells' natural orbitals, out of 1 for each spin, with U = 1.4 eV on Ti: Ti, majority 0.99, 0.29, 0.25, 0.10 × 2 and minority 0.24, 0.23, 0.08 × 2, 0.06.", "The electrons with a U may settle in several states, and this is the lowest that a search found in this cell. The orbitals with a U have less symmetry than the starting structure, and the atoms were free to follow.", "The band gap is direct, at the zone-boundary point k = (0, 1, 0). Both edges of the gap belong to the majority spin. The conduction bands are as low at Γ, to within 0.01 eV. Here k is in the reciprocal axes of the conventional cell."]}, "run_times": {"relaxation_and_ground_state": ["The learned potential PET-MAD, first guess at the structure, which DFT may not use (18 atoms): 14 s on 4 vCPUs (AMD EPYC).", "r²SCAN+U+rVV10 single point (18 atoms, 32 k-points, spin-polarised): 31 s on 16 vCPUs (Intel Xeon).", "r²SCAN+U+rVV10 search for the lowest filling of the orbitals, 3 runs (18 atoms, 4 k-points, spin-polarised, light settings): 44 s to 10 min each on 4 vCPUs (Intel Xeon), summing to 21 min.", "r²SCAN+U+rVV10 single point, 18 runs (spin-polarised): from 4 s (18 atoms, 16 k-points, light settings) to 37 s (18 atoms, 32 k-points) on 16 vCPUs, summing to 5.6 min.", "r²SCAN+U+rVV10 single point, 3 runs (18 atoms, light settings): from 13 s (16 k-points) to 20 s (8 k-points, spin-polarised) on 4 vCPUs (Intel Xeon), summing to 52 s.", "r²SCAN+U+rVV10 relaxation, 5 runs (18 atoms, spin-polarised): from 28 s (16 k-points, 4 steps) to 72 s (16 k-points, 7 steps) on 16 vCPUs (Intel Xeon), summing to 3.9 min.", "r²SCAN+U+rVV10 single point with band energies, 2 runs (18 atoms, 75 k-points, spin-polarised): 31 s (bands at 10 k-points) and 72 s (bands at 44 k-points) on 16 vCPUs (Intel Xeon).", "Together these used 4.6 vCPU-hours."]}}